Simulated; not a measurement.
{"formula": "Na3HoTm2S6", "space_group": "C2/m", "property": "effective masses", "method": {"name": "r²SCAN without spin–orbit coupling or phonons, as the bare bands' conductivity masses, averaged over each edge's carriers at 300 K", "program": "Our DFT code and BoltzTraP2 26.3.1", "known_error": "We have no test with 4f electrons in the core, and in our tests against HSE06 with spin–orbit coupling, r²SCAN's mean masses were 8% off for the electrons of 12 semiconductors and 13% off for the holes of nine, which were mostly too light."}, "notes": ["A carrier's mass is the harmonic mean over directions.", "The distance to the next band is the least at one k-point, among the states within 0.1 eV of the edge.", "Real 4f levels, which are left out, can lie within the gap, and then take the place of a band edge.", "Coordinates of k are in the reciprocal axes of the conventional cell.", "The remaining notes are on the crystal's structure and ground state.", "Ho and Tm are calculated as trivalent, with their 4f electrons held in the core, so those moments and levels are left out. Their PAW files are pslibrary's, regenerated with an added f projector that was set by agreement with VASP.", "Tm's empty 4f level may really lie below the conduction band, and narrow the gap.", "The gap in r²SCAN is usually too narrow, unless a real 4f level lies inside it."], "values": {"electron_mass_mₑ": 0.54, "electron_masses_by_direction_mₑ": {"along a": 0.48, "along b": 0.48, "normal to the ab plane": 0.73}, "electron_density_of_states_mass_mₑ": 1.4, "effective_density_of_conduction_states_at_300_K_per_cm3": 4.1e+19, "conduction_bottom_at": "zone-boundary point k = (0.5, 0.5, −0.5)", "distance_to_the_next_conduction_band_eV": 0.44, "hole_mass_mₑ": 0.94, "hole_masses_by_direction_mₑ": {"along a": 0.68, "along b": 0.69, "normal to the ab plane": 3.6}, "hole_density_of_states_mass_mₑ": 1.9, "effective_density_of_valence_states_at_300_K_per_cm3": 6.3e+19, "valence_top_at": "Γ", "distance_to_the_next_valence_band_eV": 0.0}, "structure": {"cell": {"a": 6.797, "b": 11.775, "c": 6.985, "beta": 108.94}, "sites": [["Na", "2a", 0, 0, 0], ["Na", "4g", 0, 0.3335, 0], ["Ho", "2d", 0, 0.5, 0.5], ["Tm", "4h", 0, 0.1667, 0.5], ["S", "4i", 0.2398, 0, 0.726], ["S", "8j", 0.2431, 0.3322, 0.7259]], "relaxed_in": "r²SCAN", "starting_structure": "a calculated one from the Alexandria database"}, "ground_state": {"method": "r²SCAN", "program": "our DFT code", "energy_above_hull_meV_per_atom": 0, "magnetic_order_without_4f_moments": "none"}, "notes_on_the_results": {"notes": ["Two bands meet at the valence top, to within 5 meV."]}, "run_times": {"this_property": ["Our DFT code, r²SCAN single point with band energies, 6 runs (12 atoms, 36 k-points): from 8 s (bands at 73 k-points) to 19 s (bands at 320 k-points) on 16 vCPUs (Intel Xeon), summing to 74 s.", "BoltzTraP2, band interpolation and Boltzmann transport (12 atoms, 6 bands, 646 irreducible k-points): 26 s on 4 vCPUs (Intel Xeon).", "Together these used 21 vCPU-minutes."]}}